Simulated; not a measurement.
{"material": "amorphous Hf₃₂Ta₂₇Bi₂₄Zr₁₇ oxide", "family": "optical oxide films and glasses", "design": {"base": "Hf", "second": "Zr", "second_percent": 17, "third": "Bi", "third_percent": 24, "fourth": "Ta", "fourth_percent": 27}, "nominal_atomic_percent": {"Bi": 7.96, "Hf": 10.61, "O": 66.83, "Ta": 8.96, "Zr": 5.64}, "method": "One cell of this glass, which learned potentials quenched from the melt and DFT then relaxed. One cell's values scatter about the glass's. Springs kept the hot anions from pairing. So fast a quench leaves more disorder than a real glass has, and the composition may really crystallise or unmix. VASP then calculated the cells in r²SCAN+rVV10 at one k-point, without spin. A cell counts as relaxed if no force is over 0.15 eV/Å. A learned potential proposes how the ions follow a strain or a field, and directions in which it slides are pinned. That can leave one cell's modulus a fifth too high. The moduli are Voigt's averages, an upper bound. Neighbours are counted within 1.32 times the cation's usual distance to its three nearest anions, and their means are over the cations. The mean bond length averages each kind of bond's median. The formation energy is from the elements' crystals and molecules, whose runs had their own cutoff and k-meshes, with no correction. The electrons' responses are plain r²SCAN's. ε∞ and the Born charges are from our DFT code, by perturbation theory on a 3×3×3 mesh, and the ions' part of κ from its r²SCAN+rVV10 forces at one k-point. For the charges and the ions' part, our DFT code first relaxed each cell's atoms and volume again, in r²SCAN+rVV10. ε∞, the other values and any relaxed structure shown are of the cells as VASP had relaxed them. The spectrum is VASP's, of independent electrons on a 2×2×2 mesh, with the empty bands raised by HSE06's shift. Tauc's line is fitted where α is 30,000 to 200,000 per cm, and no gap is given where it ends well below the cells' lowest transitions. The index is at 633 nm, from our DFT code's ε∞, with that spectrum's dispersion.", "check_against_measurements": {"summary": "Against measurements on dense films and bulk glasses of oxides and oxynitrides, this method's mean error, and its root-mean-square error in a change, were: density 1% low and 5% (45 cases); Young's modulus 18% low and 21% (29 cases); index 1% high and 3% (34 cases); dielectric constant κ 3% low and 37% (76 cases); Tauc gap 13% low and 23% (31 cases, and 1 with no value). Over amorphous materials of all sorts, they were 1% high and 2% for 50 bond lengths, and 1% high and 13% for 53 coordination numbers. No formation energy or thermal conductivity was compared. Those cases had ε∞, the Born charges and the forces from VASP, so the index and κ with our DFT code's haven't been compared with measurements.", "properties": {"density": {"bar": "met", "least_change_taken_as_resolved": "12%"}, "Young's modulus": {"bar": "missed, with an error in a change of 21% (23% among films), against a bar of 11% and 64% for predicting no change", "least_change_taken_as_resolved": "26%"}, "refractive index": {"bar": "missed, with an error in a change of 4.1% among films, against a bar of 3.5% and 19% for predicting no change", "least_change_taken_as_resolved": "7%"}, "dielectric constant κ": {"bar": "missed, with an error in a change of 37% (45% among films), against a bar of 15% and 90% for predicting no change", "least_change_taken_as_resolved": "57%"}, "Tauc gap": {"bar": "missed, with an error in a change of 23%, against a bar of 9% and 39% for predicting no change", "least_change_taken_as_resolved": "26%"}, "mean bond length": {"bar": "missed, with an error in a change of 2.7% among films, against a bar of 2% and 22% for predicting no change", "least_change_taken_as_resolved": "4%"}, "mean coordination number": {"bar": "missed, with an error in a change of 13% (15% among films), against a bar of 10% and 69% for predicting no change", "least_change_taken_as_resolved": "17%"}}}, "atoms_in_the_cell": {"Bi": 9, "Hf": 10, "O": 66, "Ta": 9, "Zr": 5}, "density_g_per_cm3": 7.998, "youngs_modulus_gpa": 85.543, "mean_coordination": 5.848, "mean_bond_length_angstrom": 2.123, "formation_energy_ev_per_atom": -2.937, "static_dielectric_constant": 19.825, "refractive_index": 2.176, "tauc_gap_ev": 4.335, "bulk_modulus_gpa": 79.444, "shear_modulus_gpa": 32.389, "electronic_dielectric_constant": 4.533, "hse06_gap_between_levels_at_gamma_ev": 4.175, "failures": [], "structure_from_the_learned_potential": {"cubic_cell_side_angstrom": 11.275, "positions_angstrom": {"Bi": [[8.832, 4.519, 3.871], [2.219, 7.469, 6.809], [5.936, 6.019, 6.241], [2.93, 3.572, 2.899], [4.757, 0.275, 2.936], [1.137, 6.854, 10.357], [5.021, 8.468, 0.597], [1.206, 1.071, 4.618], [8.756, 5.083, 0.268]], "Hf": [[10.686, 9.009, 4.614], [10.214, 0.178, 10.375], [7.691, 2.939, 8.675], [4.41, 11.099, 6.417], [10.956, 3.573, 8.901], [7.931, 0.036, 1.568], [5.906, 5.594, 2.115], [1.713, 10.208, 1.61], [4.681, 5.462, 9.697], [4.241, 8.473, 4.05]], "O": [[3.624, 9.277, 2.173], [0.335, 0.046, 0.614], [9.306, 5.754, 5.449], [4.69, 2.291, 3.79], [7.367, 7.514, 0.871], [8.253, 10.697, 10.879], [5.511, 7.58, 2.669], [9.655, 6.926, 10.787], [0.15, 7.991, 6.155], [0.621, 9.905, 3.304], [7.384, 8.76, 9.659], [10.193, 9.395, 10.002], [11.084, 1.767, 5.962], [3.631, 10.269, 4.818], [3.627, 3.96, 8.896], [8.587, 10.289, 7.316], [3.152, 6.743, 9.82], [6.183, 9.223, 4.513], [4.433, 5.054, 3.196], [9.145, 7.751, 7.748], [2.978, 1.086, 9.829], [6.267, 1.224, 1.307], [2.721, 0.538, 2.305], [6.767, 3.866, 1.38], [8.665, 8.943, 4.767], [8.983, 9.337, 1.618], [6.419, 4.094, 10.0], [3.982, 1.732, 6.524], [8.487, 0.855, 5.638], [10.273, 3.952, 1.351], [9.165, 3.816, 9.949], [7.669, 6.138, 3.152], [1.01, 4.587, 10.143], [9.367, 1.311, 0.871], [1.504, 5.277, 2.491], [0.935, 8.112, 8.601], [0.069, 1.886, 3.027], [1.629, 2.786, 0.871], [7.836, 4.94, 7.808], [1.293, 8.039, 1.296], [4.154, 3.153, 0.134], [10.827, 5.408, 8.059], [11.224, 2.074, 10.338], [6.625, 2.354, 7.116], [6.155, 10.391, 7.142], [7.066, 3.676, 4.682], [2.319, 7.625, 4.167], [10.687, 7.246, 3.458], [6.377, 9.841, 1.635], [7.865, 10.892, 3.492], [10.983, 11.234, 8.437], [8.677, 0.967, 8.857], [5.089, 6.061, 0.36], [6.513, 1.576, 9.883], [2.109, 3.083, 4.931], [1.424, 2.8, 8.174], [5.961, 0.576, 5.131], [5.207, 10.414, 9.891], [9.566, 2.787, 7.591], [4.425, 7.327, 5.672], [2.555, 9.705, 10.945], [3.16, 10.22, 7.77], [4.743, 4.198, 6.115], [5.398, 6.379, 8.172], [2.105, 5.424, 6.746], [10.761, 10.456, 6.054]], "Ta": [[5.721, 2.613, 5.458], [3.397, 10.62, 9.594], [11.114, 2.272, 1.214], [7.512, 10.49, 5.502], [8.643, 8.535, 11.055], [9.828, 0.846, 7.014], [5.93, 2.704, 0.07], [1.141, 7.018, 2.845], [9.273, 5.981, 7.281]], "Zr": [[7.49, 8.528, 2.906], [2.313, 2.971, 10.216], [10.625, 9.176, 7.859], [7.173, 10.696, 9.016], [2.776, 3.607, 6.876]]}}, "structure_relaxed_by_dft": {"cubic_cell_side_angstrom": 11.222, "positions_angstrom": {"Bi": [[8.847, 4.541, 3.828], [2.325, 7.366, 7.038], [5.944, 5.99, 6.152], [2.957, 3.534, 2.868], [4.737, 0.258, 2.929], [1.07, 6.838, 10.294], [5.016, 8.492, 0.542], [1.215, 0.983, 4.551], [8.699, 5.106, 0.267]], "Hf": [[10.651, 8.901, 4.618], [10.169, 0.205, 10.296], [7.674, 2.957, 8.632], [4.394, 11.002, 6.372], [10.938, 3.588, 8.884], [7.929, 0.036, 1.586], [5.845, 5.632, 2.047], [1.688, 10.131, 1.596], [4.649, 5.458, 9.574], [4.179, 8.404, 4.021]], "O": [[3.607, 9.246, 2.132], [0.325, 0.019, 0.593], [9.381, 5.731, 5.442], [4.712, 2.293, 3.78], [7.287, 7.426, 0.831], [8.214, 10.657, 10.837], [5.465, 7.578, 2.626], [9.668, 6.942, 10.74], [0.153, 7.947, 6.196], [0.61, 9.825, 3.287], [7.254, 8.758, 9.652], [10.091, 9.378, 9.923], [11.105, 1.792, 5.956], [3.616, 10.23, 4.741], [3.65, 3.891, 8.865], [8.553, 10.263, 7.303], [3.039, 6.712, 9.351], [6.145, 9.172, 4.48], [4.445, 5.083, 3.211], [9.038, 7.729, 7.731], [2.816, 1.003, 9.767], [6.308, 1.264, 1.348], [2.648, 0.532, 2.356], [6.772, 3.921, 1.368], [8.621, 8.852, 4.78], [8.941, 9.262, 1.61], [6.38, 4.11, 9.952], [3.975, 1.682, 6.501], [8.443, 0.881, 5.626], [10.188, 3.971, 1.397], [9.13, 3.79, 9.929], [7.595, 6.158, 3.164], [1.058, 4.547, 10.157], [9.315, 1.331, 0.843], [1.465, 5.193, 2.453], [0.908, 8.218, 8.642], [11.214, 1.832, 3.026], [1.624, 2.737, 0.917], [7.813, 4.934, 7.746], [1.258, 7.973, 1.26], [4.143, 3.047, 0.188], [10.801, 5.495, 8.2], [11.184, 2.091, 10.315], [6.601, 2.28, 7.119], [6.135, 10.295, 7.102], [7.092, 3.662, 4.702], [2.292, 7.573, 4.093], [10.593, 7.169, 3.426], [6.38, 9.811, 1.62], [7.875, 10.83, 3.504], [10.964, 11.209, 8.376], [8.673, 1.009, 8.825], [4.885, 6.064, 0.311], [6.524, 1.572, 9.858], [2.123, 3.011, 4.861], [1.422, 2.775, 8.158], [5.944, 0.547, 5.105], [5.12, 10.447, 9.795], [9.549, 2.84, 7.547], [4.38, 7.316, 5.686], [2.555, 9.556, 10.896], [3.123, 10.085, 7.669], [4.746, 4.161, 6.102], [5.471, 6.381, 8.117], [2.068, 5.325, 6.714], [10.677, 10.424, 5.975]], "Ta": [[5.737, 2.588, 5.443], [3.295, 10.507, 9.503], [11.037, 2.285, 1.222], [7.505, 10.426, 5.491], [8.585, 8.522, 10.994], [9.814, 0.896, 6.967], [5.94, 2.698, 0.087], [1.11, 6.936, 2.806], [9.277, 5.973, 7.272]], "Zr": [[7.452, 8.457, 2.921], [2.321, 2.923, 10.198], [10.545, 9.163, 7.793], [7.113, 10.691, 8.977], [2.758, 3.527, 6.818]]}}, "run_times": ["r²SCAN response to a field in our DFT code, 8 runs (99 to 100 atoms): 40 to 49 s each on one H100.", "r²SCAN+rVV10 relaxation in our DFT code, 4 runs (99 to 100 atoms): 90 to 115 s each on 8 vCPUs (AMD EPYC).", "r²SCAN+rVV10 force constants in our DFT code, along moves proposed by the learned potential PET-MAD-S 1.6, 4 runs (99 to 100 atoms): 196 to 255 s each on 8 vCPUs (AMD EPYC)."]}